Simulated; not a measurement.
{"formula": "WAlGe", "space_group": "Fdd2", "property": "plasma frequency and Fermi velocity", "method": {"name": "r²SCAN", "program": "The DFT code and BoltzTraP2 26.3.1", "known_error": "In our tests on 28 metals, its plasma frequencies missed the measured ones by 13% in the median and were mostly too high, most of all in the magnets Fe and FeSn, at 1.7 and 2.6 times the measured."}, "notes": ["BoltzTraP2 interpolated the bands from 428 irreducible k-points. The sums over the Fermi surface are at 300 K, without spin–orbit coupling. The plasma frequency is Drude's, unscreened. All electrons are taken to have one mean free path λ, which isn't calculated. Correlations that make electrons heavier are left out."], "caution": "The crystal's structure or ground state is in some doubt; see the notes after the results.", "values": {"plasma_frequency_eV": 3.57, "rms_fermi_velocity_1e5_m_per_s": 4.05, "resistivity_times_mean_free_path_1e-16_ohm_m2": 16.2, "lowest_plasma_frequency_eV": 3.42, "highest_plasma_frequency_eV": 3.67, "resistivity_times_mean_free_path_along_best_axis_1e-16_ohm_m2": 15.3, "resistivity_times_mean_free_path_along_worst_axis_1e-16_ohm_m2": 17.8}, "structure": {"cell": {"a": 4.827, "b": 8.836, "c": 8.391}, "sites": [["W", "8a", 0, 0, 0], ["Al", "8a", 0, 0, 0.3381], ["Ge", "8a", 0, 0, 0.6617]], "relaxed_in": "r²SCAN", "starting_structure": "a calculated one from the Alexandria database"}, "ground_state": {"method": "r²SCAN", "program": "dft", "energy_above_hull_meV_per_atom": 40, "magnetic_order": "none"}, "notes_on_the_results": {"notes": ["The plasma frequency is 3.67 eV along a, 3.60 along b and 3.42 along c, with a root mean square of 3.57. On their own k-mesh, these sums have 0.44 states per eV and atom at the Fermi level.", "The resistivity times λ is 15.3 × 10⁻¹⁶ Ω m² along a, 15.7 along b and 17.8 along c, with a harmonic mean of 16.2.", "The remaining notes are on the crystal's structure and ground state.", "Another structure of this formula, one built by analogy with a form of MoAlGe, in space group P3_212, lies 20 meV per atom below the crystal."]}, "run_times": {"this_property": ["r²SCAN single point with band energies, 2 runs (6 atoms, 8×8×8 k-mesh): 17 s (bands at 160 k-points) and 27 s (bands at 320 k-points) on 4 vCPUs (AMD EPYC).", "r²SCAN single point with band energies (6 atoms, 8×8×8 k-mesh, bands at 428 k-points): 10 s on 16 vCPUs (AMD EPYC).", "BoltzTraP2, band interpolation and Boltzmann transport, 2 runs (6 atoms, 2 bands): 5 s (160 irreducible k-points) and 7 s (428 irreducible k-points) on 4 vCPUs (AMD EPYC).", "Together these used 6.4 vCPU-minutes."]}}